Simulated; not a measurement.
{"formula": "TlScSnS3", "space_group": "Cmcm", "property": "band gap", "method": {"name": "HSE06, without phonons or spin–orbit coupling, but for the values that name the coupling", "program": "dft", "known_error": "In our tests on 56 compounds of Tl, Pb or Bi, HSE06 without spin–orbit coupling missed the measured gap by 0.5 eV on average, and was usually too wide."}, "notes": ["HSE06's band edges were sought on its k-mesh, at points where the ground state's bands lie at or near their edges, and where its own levels pointed to a narrower gap. So a place that symmetry doesn't fix is usually taken from those bands, and is only rough.", "The change that spin–orbit coupling makes to the gap is from HSE06 made self-consistent with it.", "In our tests on 16 gaps under 4 eV, HSE06 with the coupling was 0.2 eV narrower than measured on average, and it can be 1 eV narrower in an ionic crystal.", "Coordinates of k are in the reciprocal axes of the conventional cell."], "values": {"band_gap_eV": 0.84, "gap_type": "indirect", "valence_top_at": "near k = (0.29, 0, 0)", "conduction_bottom_at": "zone-boundary point k = (0.5, 0.5, 0)", "least_direct_gap_eV": 1.66, "least_direct_gap_at": "near k = (0.44, 0.33, 0)", "band_gap_with_spin_orbit_eV": 0.67, "least_direct_gap_with_spin_orbit_eV": 1.59}, "structure": {"cell": {"a": 3.727, "b": 16.279, "c": 10.535}, "sites": [["Tl", "4c", 0, 0.3054, 0.25], ["Sc", "4a", 0, 0, 0], ["Sn", "4c", 0, 0.6273, 0.25], ["S", "4c", 0, 0.0173, 0.25], ["S", "8f", 0, 0.3923, 0.0096]], "relaxed_in": "r²SCAN+rVV10", "starting_structure": "a calculated one from the Open Quantum Materials Database"}, "ground_state": {"method": "r²SCAN+rVV10", "program": "dft", "energy_above_hull_meV_per_atom": 123, "band_gap_eV": 0.56, "band_gap_with_spin_orbit_eV": 0.39, "magnetic_order": "none"}, "run_times": {"this_property": ["HSE06 single point with band energies, 2 runs (12 atoms): 10 s (10 k-points, bands at 5 k-points) and 17 s (81 k-points, bands at 7 k-points) on 16 vCPUs.", "HSE06+SOC single point with band energies (12 atoms, 10 k-points, bands at 5 k-points): 91 s on 16 vCPUs (Intel Xeon).", "Together these used 31 vCPU-minutes."]}}